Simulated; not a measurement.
{"material": "Cr(110) on PtSi(011) (MnP structure)", "family": "metal films on ceramics with which they would react", "design": {"metal": "Cr(110)", "substrate": "PtSi(011)"}, "interface": "Cr(110) on PtSi(011) (MnP structure)", "metal_structure": "bcc", "model": "A clean film on a clean face, at 0 K. It is strained to a common cell with at least six of its atoms to a layer, and never to a smaller one or a multiple of that, even where the two lattices match, so it usually meets the face at many different sites. The work of adhesion is the work to part them, or twice the metal's surface energy if that is less. The contact angle follows from it by the Young–Dupré equation.", "method": "r²SCAN+rVV10 with PAW at 450 eV, in our DFT code. The learned potential PET-MAD searched for the face's reconstruction and the film's placing, and DFT relaxed the lowest that it found, with the ceramic's lower half held and the film's outer layers rigid. There is no dipole correction. Each material's crystal and surface energy, and an insulator's band edges, were calculated once beforehand, and aren't among this design's timed runs.", "check_against_measurements": {"summary": "This method failed its check. On 45 pairs that would react, changes in the work of adhesion were 1.3 J/m² from those of liquid drops, mostly read at second hand, where 0.45 was allowed and predicting none gives 0.94. Under half of the large changes had the right sign. The drops' works were divided by 0.78, for temperature. A real drop lies on the products of its reaction, while this film lies on the unreacted crystal. The angle was not scored, and the height and any barrier are unchecked.", "properties": {}}, "warnings": ["This method makes chromium far too magnetic, with 2.4 to 2.8 μB inside test films and a lattice constant of 2.945 Å in our DFT code, and 2.7 μB and 2.950 Å for the crystal in VASP, against a measured 0.62 μB and 2.884 Å (as quoted by Harris-Lee et al. 2021, arXiv:2103.02532). Held nonmagnetic, in cells of other strains, its surface energy was a quarter higher, and its work to part about 0.1 J/m² higher on three oxides and 1.0 higher on one nitride. So its values needn't be real chromium's.", "The pair was screened for reactions by a potential with no spin, which can miss this metal's."], "work_of_adhesion_J_per_m2": 3.38, "work_to_part_J_per_m2": 3.38, "work_to_part_before_sides_relax_J_per_m2": 3.72, "work_to_part_by_PET_MAD_J_per_m2": 3.21, "given_back_as_sides_relax_J_per_m2": {"film": 0.13, "ceramic": 0.21}, "contact_angle_degrees": 85, "metal_surface_energy_J_per_m2": 3.13, "ceramic_surface_energy_mean_of_both_faces_J_per_m2": 1.5, "first_layer_above_highest_ceramic_atom_angstrom": 1.9, "first_layer_to_nearest_ceramic_atom": {"Cr–Si": {"least_angstrom": 2.31, "mean_angstrom": 2.66, "film_atoms": 20, "film_atoms_near_the_least": 12, "near_means_within_angstrom": 0.35}, "Cr–Pt": {"least_angstrom": 2.76, "mean_angstrom": 2.98, "film_atoms": 20, "film_atoms_near_the_least": 15, "near_means_within_angstrom": 0.35}}, "in_the_top_angstrom_of_a_cell_of_the_bare_face": "2 Si and 2 Pt", "area_angstrom2": 116.6, "film_principal_strains": [-0.0002, -0.0489], "angle_as_laid_between_film_shortest_in_plane_bond_and_face_shortest_repeat_degrees": 56.1, "k_mesh": [5, 2, 1], "crystals": ["PtSi is indexed in Pnma, with a = 5.602 Å, b = 3.598 Å, c = 5.934 Å, as DFT relaxed it. It started from the Crystallography Open Database's entry 2106969, which PET-MAD relaxed first."], "structure_relaxed_by_PET_MAD": {"cell_angstrom": [[5.602, 0.0, 0.0], [0.0, 20.82, 0.0], [0.0, 0.0, 26.765]], "elements": ["Si", "Si", "Si", "Si", "Si", "Si", "Pt", "Pt", "Pt", "Pt", "Pt", "Pt", "Pt", "Pt", "Pt", "Pt", "Pt", "Pt", "Si", "Si", "Si", "Si", "Si", "Si", "Si", "Si", "Si", "Si", "Si", "Si", "Pt", "Pt", "Pt", "Pt", "Pt", "Pt", "Pt", "Pt", "Pt", "Pt", "Pt", "Pt", "Si", "Si", "Si", "Si", "Si", "Si", "Si", "Si", "Si", "Si", "Si", "Si", "Pt", "Pt", "Pt", "Pt", "Pt", "Pt", "Pt", "Pt", "Pt", "Pt", "Pt", "Pt", "Si", "Si", "Si", "Si", "Si", "Si", "Cr", "Cr", "Cr", "Cr", "Cr", "Cr", "Cr", "Cr", "Cr", "Cr", "Cr", "Cr", "Cr", "Cr", "Cr", "Cr", "Cr", "Cr", "Cr", "Cr", "Cr", "Cr", "Cr", "Cr", "Cr", "Cr", "Cr", "Cr", "Cr", "Cr", "Cr", "Cr", "Cr", "Cr", "Cr", "Cr", "Cr", "Cr", "Cr", "Cr", "Cr", "Cr", "Cr", "Cr", "Cr", "Cr", "Cr", "Cr", "Cr", "Cr", "Cr", "Cr", "Cr", "Cr", "Cr", "Cr", "Cr", "Cr", "Cr", "Cr", "Cr", "Cr", "Cr", "Cr", "Cr", "Cr", "Cr", "Cr", "Cr", "Cr", "Cr", "Cr", "Cr", "Cr", "Cr", "Cr", "Cr", "Cr", "Cr", "Cr"], "positions_angstrom": [[1.821, 2.981, 5.501], [1.821, 9.921, 5.501], [1.821, 16.861, 5.501], [0.982, 6.449, 5.5], [0.982, 13.389, 5.5], [0.982, 20.329, 5.5], [2.788, 5.042, 6.463], [2.788, 11.982, 6.463], [2.788, 18.921, 6.463], [0.016, 1.569, 6.464], [0.016, 8.509, 6.464], [0.016, 15.449, 6.464], [0.04, 4.416, 6.581], [0.04, 11.356, 6.581], [0.04, 18.296, 6.581], [2.764, 0.948, 6.579], [2.764, 7.888, 6.579], [2.764, 14.827, 6.579], [3.812, 2.991, 7.358], [3.812, 9.931, 7.358], [3.812, 16.871, 7.358], [4.593, 6.46, 7.358], [4.593, 13.4, 7.358], [4.593, 20.34, 7.358], [1.74, 4.65, 8.529], [1.74, 11.59, 8.529], [1.74, 18.53, 8.529], [1.061, 1.18, 8.53], [1.061, 8.12, 8.53], [1.061, 15.06, 8.53], [2.769, 6.689, 9.333], [2.769, 13.629, 9.333], [2.769, 20.568, 9.333], [0.032, 3.218, 9.333], [0.032, 10.158, 9.333], [0.032, 17.098, 9.333], [5.561, 6.106, 9.645], [5.578, 13.062, 9.646], [5.541, 20.004, 9.607], [2.844, 2.659, 9.623], [2.854, 9.558, 9.611], [2.841, 16.517, 9.667], [3.828, 4.705, 10.562], [3.812, 11.64, 10.416], [3.747, 18.593, 10.513], [4.608, 1.248, 10.496], [4.636, 8.18, 10.543], [4.582, 15.11, 10.536], [1.906, 6.428, 11.63], [1.767, 13.408, 11.634], [1.752, 20.35, 11.533], [1.056, 2.966, 11.572], [1.035, 9.994, 11.662], [0.968, 16.883, 11.554], [2.849, 1.605, 12.304], [2.884, 8.531, 12.409], [2.808, 15.457, 12.557], [5.749, 5.025, 12.428], [5.862, 12.022, 13.003], [5.43, 18.969, 12.282], [5.633, 0.843, 12.678], [5.76, 7.896, 12.768], [5.656, 14.988, 12.701], [2.941, 4.398, 12.842], [2.931, 11.399, 12.59], [2.531, 18.335, 12.697], [3.909, 6.505, 13.449], [3.893, 13.455, 13.44], [3.564, 20.42, 13.423], [4.858, 2.934, 13.427], [4.623, 9.946, 13.437], [4.536, 17.143, 13.416], [5.835, 14.055, 15.244], [5.992, 10.027, 15.278], [5.796, 5.971, 15.186], [5.894, 1.748, 15.329], [5.996, 18.343, 15.187], [8.581, 14.251, 15.399], [8.684, 10.017, 15.273], [8.534, 5.826, 15.404], [8.667, 1.77, 15.172], [8.798, 18.358, 15.314], [7.32, 16.282, 15.082], [7.332, 12.126, 15.256], [7.323, 7.912, 15.207], [7.107, 3.833, 15.172], [7.373, -0.368, 15.104], [4.553, 16.093, 15.404], [4.469, 12.023, 15.317], [4.508, 8.005, 15.314], [4.286, 3.906, 15.403], [4.727, -0.364, 15.358], [5.907, 16.256, 17.184], [5.889, 12.086, 17.231], [5.873, 7.953, 17.209], [5.842, 3.822, 17.205], [5.955, -0.392, 17.21], [8.69, 16.284, 17.225], [8.68, 12.098, 17.232], [8.672, 7.954, 17.226], [8.633, 3.778, 17.245], [8.734, -0.356, 17.173], [7.256, 14.199, 17.214], [7.304, 10.022, 17.195], [7.214, 5.87, 17.219], [7.304, 1.717, 17.144], [7.344, 18.355, 17.134], [4.466, 14.128, 17.241], [4.501, 10.023, 17.235], [4.435, 5.911, 17.23], [4.493, 1.719, 17.19], [4.539, 18.34, 17.19], [5.883, 14.193, 19.183], [5.883, 10.029, 19.183], [5.883, 5.865, 19.183], [5.883, 1.701, 19.183], [5.883, 18.357, 19.183], [8.684, 14.193, 19.183], [8.684, 10.029, 19.183], [8.684, 5.865, 19.183], [8.684, 1.701, 19.183], [8.684, 18.357, 19.183], [7.284, 16.275, 19.183], [7.284, 12.111, 19.183], [7.284, 7.947, 19.183], [7.284, 3.783, 19.183], [7.284, -0.381, 19.183], [4.483, 16.275, 19.183], [4.483, 12.111, 19.183], [4.483, 7.947, 19.183], [4.483, 3.783, 19.183], [4.483, -0.381, 19.183], [5.883, 16.275, 21.265], [5.883, 12.111, 21.265], [5.883, 7.947, 21.265], [5.883, 3.783, 21.265], [5.883, -0.381, 21.265], [8.684, 16.275, 21.265], [8.684, 12.111, 21.265], [8.684, 7.947, 21.265], [8.684, 3.783, 21.265], [8.684, -0.381, 21.265], [7.284, 14.193, 21.265], [7.284, 10.029, 21.265], [7.284, 5.865, 21.265], [7.284, 1.701, 21.265], [7.284, 18.357, 21.265], [4.483, 14.193, 21.265], [4.483, 10.029, 21.265], [4.483, 5.865, 21.265], [4.483, 1.701, 21.265], [4.483, 18.357, 21.265]]}, "structure_relaxed_by_DFT": {"cell_angstrom": [[5.602, 0.0, 0.0], [0.0, 20.82, 0.0], [0.0, 0.0, 26.765]], "elements": ["Si", "Si", "Si", "Si", "Si", "Si", "Pt", "Pt", "Pt", "Pt", "Pt", "Pt", "Pt", "Pt", "Pt", "Pt", "Pt", "Pt", "Si", "Si", "Si", "Si", "Si", "Si", "Si", "Si", "Si", "Si", "Si", "Si", "Pt", "Pt", "Pt", "Pt", "Pt", "Pt", "Pt", "Pt", "Pt", "Pt", "Pt", "Pt", "Si", "Si", "Si", "Si", "Si", "Si", "Si", "Si", "Si", "Si", "Si", "Si", "Pt", "Pt", "Pt", "Pt", "Pt", "Pt", "Pt", "Pt", "Pt", "Pt", "Pt", "Pt", "Si", "Si", "Si", "Si", "Si", "Si", "Cr", "Cr", "Cr", "Cr", "Cr", "Cr", "Cr", "Cr", "Cr", "Cr", "Cr", "Cr", "Cr", "Cr", "Cr", "Cr", "Cr", "Cr", "Cr", "Cr", "Cr", "Cr", "Cr", "Cr", "Cr", "Cr", "Cr", "Cr", "Cr", "Cr", "Cr", "Cr", "Cr", "Cr", "Cr", "Cr", "Cr", "Cr", "Cr", "Cr", "Cr", "Cr", "Cr", "Cr", "Cr", "Cr", "Cr", "Cr", "Cr", "Cr", "Cr", "Cr", "Cr", "Cr", "Cr", "Cr", "Cr", "Cr", "Cr", "Cr", "Cr", "Cr", "Cr", "Cr", "Cr", "Cr", "Cr", "Cr", "Cr", "Cr", "Cr", "Cr", "Cr", "Cr", "Cr", "Cr", "Cr", "Cr", "Cr", "Cr"], "positions_angstrom": [[1.821, 2.981, 5.501], [1.821, 9.921, 5.501], [1.821, 16.861, 5.501], [0.982, 6.449, 5.5], [0.982, 13.389, 5.5], [0.982, 20.329, 5.5], [2.788, 5.042, 6.463], [2.788, 11.982, 6.463], [2.788, 18.921, 6.463], [0.016, 1.569, 6.464], [0.016, 8.509, 6.464], [0.016, 15.449, 6.464], [0.04, 4.416, 6.581], [0.04, 11.356, 6.581], [0.04, 18.296, 6.581], [2.764, 0.948, 6.579], [2.764, 7.888, 6.579], [2.764, 14.827, 6.579], [3.812, 2.991, 7.358], [3.812, 9.931, 7.358], [3.812, 16.871, 7.358], [4.593, 6.46, 7.358], [4.593, 13.4, 7.358], [4.593, 20.34, 7.358], [1.74, 4.65, 8.529], [1.74, 11.59, 8.529], [1.74, 18.53, 8.529], [1.061, 1.18, 8.53], [1.061, 8.12, 8.53], [1.061, 15.06, 8.53], [2.769, 6.689, 9.333], [2.769, 13.629, 9.333], [2.769, 20.568, 9.333], [0.032, 3.218, 9.333], [0.032, 10.158, 9.333], [0.032, 17.098, 9.333], [5.558, 6.114, 9.614], [5.561, 13.056, 9.602], [5.551, 20.015, 9.608], [2.844, 2.666, 9.621], [2.852, 9.572, 9.586], [2.847, 16.516, 9.635], [3.838, 4.702, 10.528], [3.821, 11.624, 10.405], [3.804, 18.578, 10.47], [4.582, 1.242, 10.491], [4.596, 8.166, 10.492], [4.575, 15.089, 10.49], [1.875, 6.42, 11.626], [1.779, 13.382, 11.64], [1.777, 20.326, 11.559], [1.055, 2.951, 11.595], [1.009, 9.977, 11.658], [0.971, 16.838, 11.56], [2.839, 1.58, 12.347], [2.852, 8.524, 12.41], [2.802, 15.434, 12.548], [5.697, 5.003, 12.428], [5.793, 12.0, 12.952], [5.493, 18.938, 12.329], [5.629, 0.834, 12.667], [5.699, 7.862, 12.655], [5.631, 14.901, 12.648], [2.906, 4.425, 12.798], [2.893, 11.334, 12.558], [2.63, 18.273, 12.59], [3.869, 6.523, 13.396], [3.829, 13.394, 13.381], [3.628, 20.347, 13.372], [4.762, 2.918, 13.362], [4.622, 9.912, 13.412], [4.583, 17.024, 13.347], [5.874, 14.097, 15.285], [5.928, 10.047, 15.402], [5.824, 5.926, 15.204], [5.884, 1.749, 15.339], [5.941, 18.318, 15.208], [8.676, 14.224, 15.473], [8.681, 10.018, 15.341], [8.616, 5.842, 15.477], [8.73, 1.707, 15.191], [8.807, 18.36, 15.292], [7.33, 16.25, 15.1], [7.332, 12.12, 15.259], [7.316, 7.933, 15.167], [7.201, 3.804, 15.216], [7.341, -0.37, 15.154], [4.536, 16.165, 15.493], [4.465, 12.069, 15.392], [4.48, 7.986, 15.34], [4.407, 3.876, 15.47], [4.595, -0.36, 15.499], [5.92, 16.26, 17.418], [5.9, 12.104, 17.439], [5.893, 7.951, 17.404], [5.876, 3.803, 17.432], [5.942, -0.38, 17.44], [8.692, 16.282, 17.442], [8.686, 12.1, 17.451], [8.678, 7.954, 17.429], [8.655, 3.78, 17.444], [8.71, -0.375, 17.415], [7.284, 14.189, 17.436], [7.3, 10.027, 17.441], [7.254, 5.876, 17.433], [7.302, 1.706, 17.391], [7.323, 18.353, 17.372], [4.498, 14.162, 17.471], [4.496, 10.024, 17.441], [4.475, 5.894, 17.452], [4.497, 1.722, 17.445], [4.53, 18.345, 17.439], [5.894, 14.192, 19.539], [5.894, 10.028, 19.539], [5.894, 5.864, 19.539], [5.894, 1.7, 19.539], [5.894, 18.356, 19.539], [8.696, 14.192, 19.539], [8.696, 10.028, 19.539], [8.696, 5.864, 19.539], [8.696, 1.7, 19.539], [8.696, 18.356, 19.539], [7.295, 16.274, 19.539], [7.295, 12.11, 19.539], [7.295, 7.946, 19.539], [7.295, 3.782, 19.539], [7.295, -0.382, 19.539], [4.494, 16.274, 19.539], [4.494, 12.11, 19.539], [4.494, 7.946, 19.539], [4.494, 3.782, 19.539], [4.494, -0.382, 19.539], [5.894, 16.274, 21.621], [5.894, 12.11, 21.621], [5.894, 7.946, 21.621], [5.894, 3.782, 21.621], [5.894, -0.382, 21.621], [8.696, 16.274, 21.621], [8.696, 12.11, 21.621], [8.696, 7.946, 21.621], [8.696, 3.782, 21.621], [8.696, -0.382, 21.621], [7.295, 14.192, 21.622], [7.295, 10.028, 21.622], [7.295, 5.864, 21.622], [7.295, 1.7, 21.622], [7.295, 18.356, 21.622], [4.494, 14.192, 21.622], [4.494, 10.028, 21.622], [4.494, 5.864, 21.622], [4.494, 1.7, 21.622], [4.494, 18.356, 21.622]]}, "notes_on_the_results": {"warnings": ["The ceramic itself would cleave for less than the work of adhesion, at 3.01 J/m².", "By PET-MAD's energies of known phases, these two would react, by 0.13 eV an atom. This is their contact before any new phase has grown."]}, "run_times": ["search of a film's placings with PET-MAD (152 atoms): 101 s on 16 vCPUs (AMD EPYC).", "r²SCAN+rVV10 relaxation of a slab in our DFT code (152 atoms): 2,516 s on 60 vCPUs (Intel Xeon).", "r²SCAN+rVV10 relaxation of a slab in our DFT code, 5 runs (72 to 80 atoms): 100 to 1,192 s each on 16 vCPUs (AMD EPYC, Intel Xeon)."]}